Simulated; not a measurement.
{"molecule": "WMe3", "what": "How trimethyltungsten ionises, takes up an electron and breaks into ions, in the gas", "formula": "C3H9W", "ligands": {"Me": "methyl"}, "about": "Each species is calculated as one molecule in vacuum, in its lowest form found. Molecules are chosen to fill series, and some have never been made.", "series": ["The ions of MMe3, in the gas", "The ions of WX3, in the gas", "The ions of WMeₙ, in the gas", "Ions by the loss of Me from MMe3, in the gas", "Ions by the loss of X from WX3, in the gas", "Ions by the loss of Me from WMeₙ, in the gas"], "method": {"program": "PySCF 2.15.1, with density fitting. Our own code converges most of its orbitals, by direct minimisation, moves the atoms, and does some of its sums in a faster order.", "structures": "Relaxed in ωB97X-D3(BJ) and def2-TZVP (def2-SVP on C and H past 12 atoms), with core potentials beyond Kr, and with diffuse s and p functions for an anion. Differences of its forces gave the harmonic vibrations. Hirshfeld's charges and spins rest on spherical, spin-restricted Hartree–Fock atoms in their ground configurations, with fractional fillings.", "search": "A neutral's shapes, conformers and spins were searched with the learned potential OrbMol-v2, and then with DFT. Each ion was relaxed in its likely spins, first in def2-SVP, from the neutral's structure, from forms that the potential proposed and, with up to 8 atoms, from stretched and bent ones. It's the lowest form that any start reached, even if its bonds changed. Other isomers weren't searched for, and may lie lower.", "energies": "Differences of single points on those structures, with all electrons and scalar relativity (X2C), in x2c-TZVPPall with diffuse s, p and d functions (on H, x2c-TZVPall with a diffuse s). Each electronic state is the lowest found in ωB97X-D3(BJ), and the other methods start from it. Open shells are unrestricted, and so is a singlet where that was found to lower it. The main method is ωB97M-V, whose VV10 term is added after convergence, and B2GP-PLYP is a double hybrid. Each species has the spin that is lowest in ωB97M-V, unless all three other functionals put another lower. PBE0, and r²SCAN more so, tend to spread a hole or an extra electron too widely, which makes such ions too stable. An anion counts only if it holds its electron, in ωB97M-V and at its own structure, since the energy of one that doesn't depends on the basis.", "CCSD(T)": "On BHandHLYP's determinant of the same state, in x2c-QZVPPall with diffuse s to f functions (on H, x2c-TZVPPall with diffuse s and p). The empty orbitals are cut to the natural ones with fillings over about 10⁻⁴, and MP2 adds the rest. The valence is correlated, with the outer core of groups 1 to 12 and the filled d shell of groups 13 and 14. It isn't extrapolated to a complete basis.", "shared_terms": "Every method's value includes the same spin–orbit shift, from two-component X2C with Boettger's screening, in a split-valence basis, with 30% exact and 70% non-collinear Slater exchange, whose spin part is scaled where a transition metal's spin would otherwise change. In tests that scaling itself lowered a state by up to 0.14 eV (2% of an ionisation energy), and which states had it isn't recorded. The shift can also miss much of a degenerate level's lowering, which matters most in small radicals of heavy metals. Adiabatic values and thresholds are for 0 K, with the same unscaled zero-point energies. Vertical ones have none. An affinity is positive where the anion lies below the neutral.", "neutrals_whose_search_was_refined_in_PBE0-D3(BJ)_in_dft": ["CH3"]}, "checks_against_measurements": ["On 24 measured vertical ionisation energies of transition metals' compounds (d⁰ and d¹⁰ halides and oxides, metallocenes and two carbonyls), ωB97M-V is off by a mean of 0.22 eV (2.3%), which passes the limit of 5% that was set beforehand, as do its trends. It had no case like this one, so this counts as unchecked.", "On 23 measured adiabatic ionisation energies of transition metals' compounds (small oxides, carbonyls, Cp compounds and three monofluorides), ωB97M-V is off by a mean of 0.22 eV (2.9%), which passes the limit of 5% that was set beforehand, as do its trends. It had no case like this one, so this counts as unchecked.", "On 36 measured adiabatic electron affinities of transition metals' compounds (mostly oxides and carbonyls, with only two halides), ωB97M-V is off by a mean of 0.20 eV (9.8%), which passes the limit of 12% that was set beforehand, as do its trends. It had no case like this one, so this counts as unchecked.", "On 14 measured vertical detachment energies (two thirds of them of metal halides' closed-shell anions), ωB97M-V is off by a mean of 0.13 eV (2.7%), but that is too few to judge. It gave no value for 1 more. Its mean signed error is -2.0%, and its largest is 0.22 eV. Its differences between related molecules are 17% off, and 5 of the 5 that are clearly not zero have the right sign. The other methods' mean errors are PBE0-D3(BJ) 11.1% on 14, r²SCAN-D4 15.0% on 14, B2GP-PLYP-D3(BJ) 5.4% on 14, CCSD(T) 1.2% on 14.", "On 16 measured thresholds of dissociative ionisation (of halomethanes, three hydrides and three carbonyls), ωB97M-V is off by a mean of 0.25 eV (2.1%), which passes the limit of 3% that was set beforehand, as do its trends. It had no case like this one, so this counts as unchecked.", "Vertical affinities and the other thresholds have no check of their own."], "check_of_the_search": "120 of these molecules, of up to 25 atoms, were drawn at random and calculated again from other starts, with twice the search. Of 63 main-group ones, 59 kept their ionisation energies and adiabatic affinity within 0.05 eV (about 0.5% of an ionisation energy), and in 1 a value changed by over 0.2 eV or only one search found the ion. Of 57 with a transition metal, 54 kept their ionisation energies and adiabatic affinity within 0.05 eV (about 0.5% of an ionisation energy), and in none a value changed by over 0.2 eV or only one search found the ion.", "check_in_a_second_code": "Psi4 1.11 repeated ωB97M-V's single points for 56 small molecules drawn at random, from its own first guess and with no search for the electronic state. Of 99 adiabatic ionisation energies and affinities, 88 agree within 0.02 eV (about 0.2% of an ionisation energy, or 1% of an affinity), and 9 differ by over 0.1 eV. In 8 of those Psi4's total energies are the higher, as they would be if it stopped in a higher state. The median difference is 0.3 meV. ", "doubts": ["Some of these results are doubtful; see the notes after them."], "ionisation": {"vertical_ionisation_energy": {"eV": {"ωB97M-V": 7.16, "PBE0-D3(BJ)": 7.15, "r²SCAN-D4": 7.1, "B2GP-PLYP-D3(BJ)": 7.11, "CCSD(T)": 7.22}, "agreement": "They agree on its sign, and span 0.12 eV (2% of ωB97M-V's).", "of_which_eV": {"spin–orbit": -0.13}}, "adiabatic_ionisation_energy": {"eV": {"ωB97M-V": 6.92, "PBE0-D3(BJ)": 6.89, "r²SCAN-D4": 6.82, "B2GP-PLYP-D3(BJ)": 6.86, "CCSD(T)": 7.01}, "agreement": "They agree on its sign, and span 0.19 eV (3% of ωB97M-V's).", "of_which_eV": {"zero-point": -0.02, "spin–orbit": -0.05}}, "the_ion's_relaxation_from_the_neutral's_structure_in_ωB97M-V_eV": -0.3, "the_orbital_that_is_emptied_in_ωB97M-V": {"percent_on": {"W 5d": 90, "H 1s": 8}, "rms_radius_Å": 1.4, "without_that_electron_it_is_a": "triplet"}}, "attachment": {"vertical_electron_affinity": {"eV": {"ωB97M-V": 0.19, "PBE0-D3(BJ)": 0.16, "r²SCAN-D4": 0.2, "B2GP-PLYP-D3(BJ)": 0.11, "CCSD(T)": 0.36}, "agreement": "They agree on its sign, and span 0.25 eV (132% of ωB97M-V's).", "of_which_eV": {"spin–orbit": 0.01}}, "adiabatic_electron_affinity": {"eV": {"ωB97M-V": 0.24, "PBE0-D3(BJ)": 0.2, "r²SCAN-D4": 0.24, "B2GP-PLYP-D3(BJ)": 0.16, "CCSD(T)": 0.43}, "agreement": "They agree on its sign, and span 0.27 eV (112% of ωB97M-V's).", "of_which_eV": {"zero-point": 0.06, "spin–orbit": 0.01}}, "anion's_vertical_detachment_energy": {"eV": {"ωB97M-V": 0.23, "PBE0-D3(BJ)": 0.19, "r²SCAN-D4": 0.23, "B2GP-PLYP-D3(BJ)": 0.15, "CCSD(T)": 0.4}, "agreement": "They agree on its sign, and span 0.25 eV (109% of ωB97M-V's).", "of_which_eV": {"spin–orbit": 0.02}}, "the_ion's_relaxation_from_the_neutral's_structure_in_ωB97M-V_eV": 0.0, "the_extra_electron's_orbital_in_the_relaxed_anion_in_ωB97M-V": {"percent_on": {"W 5d": 40, "W 6s": 28, "beyond the free atoms' filled and partly filled shells": 25}, "rms_radius_Å": 2.9, "without_that_electron_it_is_a": "quartet"}}, "breaking": {"a_threshold_is": "The least energy that an electron has to bring, for two parts at rest in their lowest forms. An ion can appear later than that, since no barrier or rate of breaking is calculated, and attachment happens only at the molecule's resonances, which aren't calculated either. A negative threshold means that the step gives out energy. To break a bond into neutrals or an ion pair, an electron usually has to excite the molecule first, which can take several eV more than the energy given. Only the breaks that are listed were calculated, and another, such as one within a ligand or the loss of H2 or HX, may need less.", "breaks": [{"parts": [{"species": "WMe2", "name": "dimethyltungsten", "spins": {"WMe2": "quintet"}, "notes": ["Its ions weren't calculated here."]}, {"species": "CH3", "name": "methyl radical", "spins": {"CH3": "doublet", "CH3⁺": "singlet", "CH3⁻": "singlet"}, "in_ωB97M-V_eV": {"adiabatic ionisation energy": 9.74, "adiabatic electron affinity": 0.05}}], "thresholds": [{"bond dissociation energy at 0 K": "WMe3 → WMe2 + CH3", "eV": {"ωB97M-V": 3.02, "PBE0-D3(BJ)": 2.95, "r²SCAN-D4": 2.87, "B2GP-PLYP-D3(BJ)": 3.0, "CCSD(T)": 2.94}, "agreement": "They agree on its sign, and span 0.15 eV (5% of ωB97M-V's).", "of_which_eV": {"zero-point": -0.14, "spin–orbit": 0.01}}, {"dissociative ionisation": "e⁻ + WMe3 → WMe2 + CH3⁺ + 2 e⁻", "eV": {"ωB97M-V": 12.76, "PBE0-D3(BJ)": 12.95, "r²SCAN-D4": 13.02, "B2GP-PLYP-D3(BJ)": 12.78, "CCSD(T)": 12.75}, "agreement": "They agree on its sign, and span 0.27 eV (2% of ωB97M-V's).", "of_which_eV": {"zero-point": -0.1, "spin–orbit": 0.01}, "dissociation_energy_of_WMe3⁺_into_these_in_ωB97M-V_eV": 5.84}, {"dissociative attachment": "e⁻ + WMe3 → WMe2 + CH3⁻", "eV": {"ωB97M-V": 2.97, "PBE0-D3(BJ)": 3.03, "r²SCAN-D4": 3.0, "B2GP-PLYP-D3(BJ)": 3.05, "CCSD(T)": 2.89}, "agreement": "They agree on its sign, and span 0.16 eV (5% of ωB97M-V's).", "of_which_eV": {"zero-point": -0.17, "spin–orbit": 0.01}, "dissociation_energy_of_WMe3⁻_into_these_in_ωB97M-V_eV": 3.21}]}], "notes": ["Some or all of the channels that give an ion of WMe2 are missing here, and they may need much less than those given."]}, "structures": [{"species": "WMe3", "spin": "quartet", "⟨S²⟩_in_ωB97M-V": 3.76, "spins_relaxed": ["doublet", "quartet"], "electronic_energies_of_other_low_spins_over_this_one_eV": {"doublet": {"ωB97M-V": 0.5, "PBE0-D3(BJ)": 0.58, "r²SCAN-D4": 0.45, "B2GP-PLYP-D3(BJ)": 0.52, "note": "This is a mixture of spins (⟨S²⟩ is 1.61 in ωB97M-V), so the pure doublet's gap may differ much."}}, "starts_relaxed": {"by the learned potential": 22, "by DFT": 2}, "in_ωB97X-D3(BJ)": {"parts": [{"part": "W", "count": 1, "Hirshfeld_charge_e": 0.45, "Hirshfeld_spin": 2.73}, {"part": "Me", "count": 3, "distances_Å": {"W–C": 2.107}, "Hirshfeld_charge_e": -0.15, "Hirshfeld_spin": 0.09}], "angles_degrees": {"C–W–C": [116, 117]}, "zero_point_energy_eV": 2.826, "atoms_Å": "W 0.000 0.000 0.000; C -1.720 -0.800 0.917; H -1.553 -1.163 1.947; H -2.109 -1.645 0.314; H -2.519 -0.033 0.948; C 0.664 1.868 0.713; H -0.185 2.579 0.748; H 1.411 2.293 0.014; H 1.120 1.830 1.719; C 1.495 -1.375 -0.561; H 2.052 -1.806 0.290; H 1.043 -2.209 -1.134; H 2.224 -0.881 -1.234"}}, {"species": "WMe3⁺", "spin": "triplet", "⟨S²⟩_in_ωB97M-V": 2.01, "spins_relaxed": ["singlet", "triplet", "quintet"], "electronic_energies_of_other_low_spins_over_this_one_eV": {"singlet": {"ωB97M-V": 0.09, "PBE0-D3(BJ)": 0.19, "r²SCAN-D4": 0.1, "B2GP-PLYP-D3(BJ)": 0.12, "note": "This is a mixture of spins (⟨S²⟩ is 0.56 in ωB97M-V), so the pure singlet's gap may differ much."}}, "starts_relaxed": {"by the learned potential": 48, "by DFT": 6}, "in_ωB97X-D3(BJ)": {"parts": [{"part": "W", "count": 1, "Hirshfeld_charge_e": 0.8, "Hirshfeld_spin": 1.85}, {"part": "Me", "count": 2, "distances_Å": {"W–C": 2.043}, "Hirshfeld_charge_e": 0.06, "Hirshfeld_spin": 0.06}, {"part": "Me", "count": 1, "distances_Å": {"W–C": 2.018}, "Hirshfeld_charge_e": 0.09, "Hirshfeld_spin": 0.03}], "angles_degrees": {"C–W–C": [108, 118]}, "zero_point_energy_eV": 2.81, "atoms_Å": "W 0.000 0.000 0.000; C -1.536 -0.679 1.162; H -1.306 -0.547 2.236; H -1.614 -1.768 0.968; H -2.499 -0.191 0.925; C 0.551 1.837 0.705; H -0.156 2.635 0.414; H 1.549 2.048 0.270; H 0.663 1.819 1.805; C 1.464 -1.302 -0.483; H 1.355 -2.345 -0.143; H 1.176 -1.270 -1.577; H 2.507 -0.953 -0.405"}}, {"species": "WMe3⁻", "spin": "triplet", "⟨S²⟩_in_ωB97M-V": 2.25, "spins_relaxed": ["singlet", "triplet", "quintet"], "electronic_energies_of_other_low_spins_over_this_one_eV": {"quintet": {"ωB97M-V": 0.25, "PBE0-D3(BJ)": 0.26, "r²SCAN-D4": 0.38, "B2GP-PLYP-D3(BJ)": 0.24}, "singlet": {"ωB97M-V": 0.41, "PBE0-D3(BJ)": 0.51, "r²SCAN-D4": 0.48, "B2GP-PLYP-D3(BJ)": 0.35, "note": "This is a mixture of spins (⟨S²⟩ is 1.01 in ωB97M-V), so the pure singlet's gap may differ much. It's probably about twice as large."}}, "starts_relaxed": {"by the learned potential": 48, "by DFT": 7}, "in_ωB97X-D3(BJ)": {"parts": [{"part": "W", "count": 1, "Hirshfeld_charge_e": -0.01, "Hirshfeld_spin": 1.89}, {"part": "Me", "count": 3, "distances_Å": {"W–C": 2.128}, "Hirshfeld_charge_e": -0.33, "Hirshfeld_spin": 0.04}], "angles_degrees": {"C–W–C": [117]}, "zero_point_energy_eV": 2.767, "atoms_Å": "W 0.000 0.000 0.000; C -1.749 -0.806 0.904; H -1.640 -1.187 1.938; H -2.125 -1.632 0.262; H -2.537 -0.022 0.897; C 0.650 1.907 0.685; H -0.224 2.594 0.685; H 1.371 2.318 -0.054; H 1.119 1.935 1.689; C 1.503 -1.378 -0.607; H 2.107 -1.839 0.200; H 1.017 -2.189 -1.191; H 2.191 -0.857 -1.308"}}], "notes_on_the_results": {"doubts": ["The singlet of WMe3⁺ lies too close to its triplet to be sure of its spin.", "In ωB97M-V, WMe3⁻ is a mixture of spins (⟨S²⟩ is 2.25, against 2.00 for a pure triplet), and no energy is corrected for that.", "In ωB97M-V, WMe3⁻ at the neutral's structure is a mixture of spins (⟨S²⟩ is 2.29, against 2.00 for a pure triplet), and no energy is corrected for that."]}, "run_times": ["search over shapes, conformers and spins, with the learned potential OrbMol-v2, 2 runs (9 to 13 atoms): 19 to 32 s each on 4 vCPUs (AMD EPYC).", "ωB97X-D3(BJ) relaxations of a neutral species, with its vibrations, and its single points in four functionals and with spin–orbit coupling, and its ions at that structure, its Hartree–Fock orbitals and its dipole in small fields, in PySCF (13 atoms): 572 s on 8 vCPUs (AMD EPYC).", "CCSD(T) in a quadruple-zeta basis, in PySCF, 6 runs (13 atoms): 623 to 1,638 s each on 16 vCPUs (AMD EPYC).", "search over the ions' shapes, conformers and spins, with the learned potential OrbMol-v2, 2 runs (4 to 13 atoms): 24 to 91 s each on 4 vCPUs (AMD EPYC).", "ωB97X-D3(BJ) relaxations of a cation, with its vibrations, and its single points in four functionals and with spin–orbit coupling, in PySCF (13 atoms): 507 s on 8 vCPUs (AMD EPYC).", "ωB97X-D3(BJ) relaxations of an anion, with its vibrations, and its single points in four functionals and with spin–orbit coupling, in PySCF (13 atoms): 1,032 s on 8 vCPUs (AMD EPYC).", "ωB97X-D3(BJ) relaxations of a neutral species, with its vibrations, and its single points in four functionals and with spin–orbit coupling, in PySCF (9 atoms): 671 s on 4 vCPUs (AMD EPYC).", "CCSD(T) in a quadruple-zeta basis, in PySCF (9 atoms): 251 s on 8 vCPUs (AMD EPYC).", "ωB97X-D3(BJ) relaxations of a neutral species, with its vibrations, and its single points in four functionals and with spin–orbit coupling, and its ions at that structure, its Hartree–Fock orbitals and its dipole in small fields, in PySCF (4 atoms): 35 s on 4 vCPUs (AMD EPYC).", "CCSD(T) in a quadruple-zeta basis, in PySCF, 3 runs (4 atoms): 9 to 14 s each on 4 vCPUs (AMD EPYC).", "ωB97X-D3(BJ) relaxations of a cation, with its vibrations, and its single points in four functionals and with spin–orbit coupling, in PySCF (4 atoms): 17 s on 4 vCPUs (AMD EPYC).", "ωB97X-D3(BJ) relaxations of an anion, with its vibrations, and its single points in four functionals and with spin–orbit coupling, in PySCF (4 atoms): 29 s on 4 vCPUs (AMD EPYC)."]}